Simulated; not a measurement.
{"formula": "CoTiF6", "space_group": "C2/m", "property": "magnetic ground state among collinear orders", "method": {"name": "r²SCAN+U (U = 2.3 eV on Co and 1.4 eV on Ti)", "program": "dft", "known_error": "On oxides and halides with a U in our tests, it told rightly whether a magnet has a net moment or is an antiferromagnet in 158 of 184, missed measured ordered moments by 0.3 μB on average, and gave an order to 10 of 11 that really have none. Its competing phases and elements may have used one too. Put on one zero, their energies agreed within 0.13 meV per atom in nine of ten, but about one magnetic run in fifty ended in another state."}, "notes": ["The moments are spins alone, and a site's is that within a sphere whose radius is about 0.4 of its atom's shortest bond.", "In our tests on five chlorides and bromides, the gap in r²SCAN with a U was up to 1.5 eV too narrow. We have tested no fluoride, whose gap may be several eV too narrow."], "caution": "Some of these results are doubtful; see the notes after them.", "structure": {"cell": {"a": 9.148, "b": 5.543, "c": 5.275, "beta": 124.35}, "sites": [["Co", "2a", 0, 0, 0], ["Ti", "2d", 0, 0.5, 0.5], ["F", "4i", 0.2616, 0, 0.1667], ["F", "8j", 0.0492, 0.2611, 0.3074]], "relaxed_in": "r²SCAN+U (U = 2.3 eV on Co and 1.4 eV on Ti)", "starting_structure": "a calculated one from the Alexandria database"}, "values": {"magnetic_order": "antiferromagnetic", "kind_of_order_is_decided_in_this_method": true, "net_moment_μB_per_formula_unit": 0.0, "site_moments_μB": {"Co": [2.66, -2.66]}, "list_of_orders": [{"order": "the ground state's order (spins opposed in all of the Co–Co pairs at 5.28 Å and all at 5.35 Å)", "energy_meV_per_magnetic_atom": -1.6}, {"order": "spins opposed in all of the Co–Co pairs at 5.28 Å and none at 5.35 Å", "energy_meV_per_magnetic_atom": -1.6}, {"order": "spins opposed in none of the Co–Co pairs at 5.28 Å and half at 5.35 Å", "energy_meV_per_magnetic_atom": -1.6}, {"order": "spins opposed in none of the Co–Co pairs at 5.28 Å and all at 5.35 Å", "energy_meV_per_magnetic_atom": -0.2}, {"order": "parallel spins", "energy_meV_per_magnetic_atom": 0}]}, "ground_state": {"method": "r²SCAN+U", "program": "dft", "energy_above_hull_meV_per_atom": 0}, "notes_on_the_results": {"notes": ["By their coarse meshes of k-points, the list's energies can be several meV off.", "Spins are opposed in all of the Co–Co pairs at 5.28 Å and in all at 5.35 Å.", "This is the lowest state found from seven collinear starts. The list's distances and energies, per Co, are from rougher runs with fewer k-points, on the structure relaxed from parallel spins. With the full k-points, and relaxed only where that promised a gain, this state lies 1.7 meV per Co below parallel spins. Relaxing this order promised next to no gain, so its structure is the one to which the parallel start relaxed. The list leaves out further states, from −0.1 up.", "The electrons with a U may settle in several states, and this is the lowest that a search found in this cell."]}}